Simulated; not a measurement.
{"film": "amorphous In–Zn oxide (In:Zn = 1:2)", "defect": "an oxygen vacancy", "method": "Plane-wave PAW DFT in VASP 6.6.1, with the potentials In_d, Ga_d_GW, Zn, O and H, at 450 eV, in a periodic amorphous cell of about 72 metal atoms, made self-consistent at the one k-point (¼, ¼, ¼). Each run begins with a rough one in PBEsol, which in a charged cell gives a BRMIX warning, as it starts from neutral atoms. Every run is a single point at a structure that r²SCAN relaxed in our DFT code, in a cell that a learned potential had quenched. A defect's structure is a minimum from a search about one site. It needn't be the lowest there, nor its charge the stable one. The cell has one defect for about 100 O, and a uniform background cancels any charge. Its O are matched to the perfect film's by the least movement, which also names any vacant site, and a distance from the defect is from the nearest of that site and its H. The O K edge is the absorption of X-rays by one O's 1s electron, in the dipole approximation, as the mean of three polarisations. The cell is made self-consistent, without spin, with a whole 1s electron or half of one taken from that O and from the cell, in the meta-GGA r²SCAN or LAK. With that density held, the empty levels are found at four special k-points. A line's energy is its level, plus the cost in total energy of the whole hole in the same functional, plus one constant for each method, which puts crystalline ZnO's highest peak at 537.6 eV, the median of seven published spectra, which span 1.1 eV. Lines are Gaussians, 1 eV wide at half height, and there are no vibrations or excitations of a second electron. Everything is for 528 to 548 eV. The edge is where the cross-section first reaches 0.25 Mb, the mean energy is weighted by it, and a peak is a maximum that stands out by 3% of the highest. An initial-state shift is the depth of r²SCAN's 1s level with no hole, less the mean in the perfect cell. For that, the levels of the half of the atoms that lie furthest from the defect are aligned with the perfect cell's. The O is the hydroxyl's, or at a vacancy the one within 4 Å whose level the vacancy changes most, up or down. It's compared with the O at the same site of the perfect film. A film's spectrum would be the mean over all its O. In, Ga and Zn count as bonded to O within 2.65, 2.35 and 2.5 Å, and to H within 2.45, 2.2 and 2.25, and H to O within 1.3.", "film's_making": "The film is modelled by 7 cubic, periodic and stoichiometric cells of 156 atoms, with no surface and no hydrogen of their own. A learned potential cooled each from a melt, at 10 K/ps from 1,900 to 700 K, at no pressure. 1 more of this film's cells was dropped for beginning to crystallise. r²SCAN relaxed the cells to zero pressure, though a cube keeps a shear stress of about 1 GPa, and aged them: it put a vacancy (neutral, and +2) or a proton at each O, or a hydride beside each metal atom, relaxed, undid that and relaxed again, and kept any form that was over 0.04 eV lower with no O–O or metal–metal bond. A wider search can still find lower ones. A sputtered or ALD film isn't made so, and its structure may differ.", "known_errors": "At three sites in r²SCAN with a whole hole, a 3×3×3 mesh in place of the four k-points changed the cross-section by 1% on average, and moved the edge and peaks by at most 0.1 eV, though a faint peak can come or go. No larger cell was tried, and no second code has repeated a spectrum.", "lab_check": "Six measured peaks of crystalline β-Ga₂O₃, In₂O₃ and Mg(OH)₂ were compared with our nearest ones. On the scale that we had fixed beforehand, from the highest peaks of ZnO and MgO, r²SCAN's with a whole hole were 1.0 eV off on average, or 30% of the peaks' spacing, which misses our bar of 15%. That matched different peaks of MgO, so after seeing the spectra we set the scale here on ZnO alone. On it the miss is 0.5 eV (15%) with a whole hole in either functional, which is no fresh test. Half a hole does as well on the oxides, but gives no separate first peak in the hydroxide. The heights weren't checked, and we found no measured spectrum of a film like these or of a defect.", "series": "O K edges: oxygen vacancies in amorphous In–Zn oxide (In:Zn = 1:2)", "cell": {"name": "cell 6, site 117", "atoms_with_no_defect": "In24 Zn48 O84", "side_Å": 12.61, "film's_density_g/cm³": 6.17}, "charge": "0", "metals_about_the_vacant_site_in_the_perfect_film": "In2Zn2", "atoms_within_4_Å_of_the_defect_or_described_below,_by_their_numbers_in_this_cell,_xyz_in_Å": "the vacant site: 0.00 0.00 0.00; In 17: 0.48 0.62 1.33; Zn 53: -1.88 0.29 0.19; Zn 64: 0.53 1.62 -1.69; In 15: 0.54 -2.44 0.10; O 73: 1.51 -1.44 1.85; O 152: 0.12 -1.98 -2.03; Zn 66: -1.38 -0.86 -2.43; O 98: -2.58 -1.21 -0.86; O 84: 2.29 1.65 1.01; O 116: 2.22 0.86 -1.94; O 89: -0.83 0.97 -2.84; O 110: -1.04 -2.57 1.54; O 72: -2.47 2.02 -0.60; O 88: -0.17 2.76 1.81; O 82: -2.73 -0.41 1.88; O 104: 0.14 3.28 -0.88; O 153: 0.01 0.50 3.48; In 18: 2.27 -1.18 -2.44; O 93: 2.49 -2.45 -0.80; In 13: -1.39 -1.08 3.36; Zn 56: 1.46 3.47 0.62; In 16: -1.55 3.58 0.51", "about_this_form": ["In r²SCAN this form's highest filled level lies 0.3 to 0.7 eV under the conduction edge. ", "The film doesn't go back once this defect is undone, so its changes include a lasting rearrangement."], "O": "atom 89", "is": "the most changed O within 4 Å", "neighbours_(and_how_many_O_each_metal_has)": "Zn at 1.89 Å (3 O), Zn at 1.96 Å (4 O), Zn at 2.00 Å (4 O), Zn at 2.05 Å (4 O)", "from_the_defect_Å": 3.11, "in_the_perfect_film": "Zn at 1.93 Å (4 O), Zn at 1.94 Å (4 O), Zn at 1.99 Å (4 O), Zn at 2.00 Å (4 O)", "moved_from_there_Å": 0.14, "initial-state_shift_in_r²SCAN_eV": 0.05, "of_which_the_change_from_the_perfect_film_eV": 0.34, "absorption_in_the_perfect_film": {"cross-section_in_Mb_at_every_0.5_eV_from_528_eV": {"r²SCAN, whole hole": "0.00 0.00 0.00 0.00 0.00 0.01 0.04 0.10 0.17 0.26 0.39 0.58 0.84 0.99 0.93 0.93 1.04 1.09 0.99 0.88 0.89 0.77 0.65 0.56 0.48 0.47 0.48 0.48 0.49 0.44 0.38 0.39 0.40 0.37 0.32 0.31 0.33 0.34 0.34 0.35 0.38", "r²SCAN, half a hole": "0.00 0.00 0.00 0.01 0.02 0.05 0.09 0.14 0.20 0.27 0.37 0.54 0.72 0.80 0.82 0.91 1.12 1.24 1.14 1.12 1.11 1.00 0.87 0.72 0.66 0.65 0.65 0.66 0.60 0.51 0.50 0.51 0.48 0.43 0.40 0.40 0.39 0.38 0.38 0.41 0.42", "LAK, whole hole": "0.00 0.00 0.00 0.00 0.00 0.02 0.05 0.11 0.18 0.28 0.41 0.60 0.86 0.95 0.88 0.90 1.02 1.06 0.94 0.84 0.85 0.73 0.62 0.53 0.46 0.45 0.46 0.47 0.46 0.42 0.36 0.37 0.38 0.36 0.31 0.31 0.32 0.33 0.33 0.35 0.37"}, "peaks_in_eV_(and_Mb)": {"r²SCAN, whole hole": "534.5 (0.99), 536.4 (1.09)", "r²SCAN, half a hole": "536.4 (1.25)", "LAK, whole hole": "534.4 (0.96), 536.4 (1.06)"}, "edge_eV": {"r²SCAN, whole hole": 532.44, "r²SCAN, half a hole": 532.35, "LAK, whole hole": 532.36}, "mean_energy_eV": {"r²SCAN, whole hole": 538.71, "r²SCAN, half a hole": 539.01, "LAK, whole hole": 538.66}}, "absorption_with_the_defect": {"cross-section_in_Mb_at_every_0.5_eV_from_528_eV": {"r²SCAN, whole hole": "0.00 0.00 0.00 0.00 0.00 0.01 0.04 0.10 0.22 0.38 0.54 0.70 0.84 0.88 0.85 0.80 0.89 1.04 1.11 1.00 0.77 0.62 0.59 0.58 0.51 0.45 0.44 0.43 0.44 0.47 0.44 0.41 0.41 0.41 0.39 0.36 0.33 0.35 0.38 0.36 0.34", "r²SCAN, half a hole": "0.00 0.00 0.00 0.00 0.02 0.04 0.09 0.17 0.28 0.40 0.53 0.66 0.74 0.78 0.79 0.83 0.98 1.19 1.30 1.20 0.98 0.83 0.81 0.75 0.65 0.60 0.56 0.55 0.59 0.57 0.53 0.51 0.51 0.51 0.46 0.41 0.40 0.42 0.41 0.38 0.39", "LAK, whole hole": "0.00 0.00 0.00 0.00 0.00 0.02 0.05 0.12 0.25 0.41 0.57 0.71 0.81 0.84 0.81 0.77 0.88 1.04 1.09 0.94 0.71 0.59 0.58 0.55 0.48 0.42 0.41 0.41 0.43 0.45 0.42 0.39 0.40 0.40 0.38 0.35 0.32 0.34 0.37 0.36 0.33"}, "peaks_in_eV_(and_Mb)": {"r²SCAN, whole hole": "534.5 (0.88), 537.0 (1.11), 542.5 (0.47), 547.1 (0.38)", "r²SCAN, half a hole": "537.0 (1.30), 542.1 (0.60)", "LAK, whole hole": "534.5 (0.84), 536.9 (1.09), 542.5 (0.45), 547.1 (0.37)"}, "edge_eV": {"r²SCAN, whole hole": 532.11, "r²SCAN, half a hole": 531.89, "LAK, whole hole": 532.0}, "mean_energy_eV": {"r²SCAN, whole hole": 538.73, "r²SCAN, half a hole": 538.95, "LAK, whole hole": 538.67}}, "change_from_the_perfect_film_eV": {"edge": {"r²SCAN, whole hole": -0.33, "r²SCAN, half a hole": -0.46, "LAK, whole hole": -0.36}, "mean energy": {"r²SCAN, whole hole": 0.01, "r²SCAN, half a hole": -0.06, "LAK, whole hole": 0.01}}, "run_times": ["r²SCAN ground state, with core levels and field gradients, in VASP, 2 runs (155 to 156 atoms): 397 to 556 s each on 16 vCPUs (AMD EPYC).", "r²SCAN single point with a core hole, and its absorption at that density, in VASP, 2 runs (155 to 156 atoms): 1,419 to 1,671 s each on 16 vCPUs (Intel Xeon).", "r²SCAN single point with half a core hole, and its absorption at that density, in VASP, 2 runs (155 to 156 atoms): 1,612 to 1,702 s each on 16 vCPUs (Intel Xeon).", "LAK single point with a core hole, and its absorption at that density, in VASP, 2 runs (155 to 156 atoms): 1,602 to 1,877 s each on 16 vCPUs (AMD EPYC).", "LAK ground state, with core levels and field gradients, in VASP, 2 runs (155 to 156 atoms): 392 to 445 s each on 16 vCPUs (AMD EPYC, Intel Xeon)."]}